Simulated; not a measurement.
{"formula": "Rb4NiSbCl12", "space_group": "Cmmm", "property": "effective masses", "method": {"name": "r²SCAN+U+rVV10 without spin–orbit coupling or phonons, as the bare bands' conductivity masses, averaged over each edge's carriers at 300 K", "program": "The DFT code and BoltzTraP2 26.3.1"}, "notes": ["A carrier's mass is the harmonic mean over directions.", "The distance to the next band is the least at one k-point, among the states within 0.1 eV of the edge.", "A density-of-states mass is that of one band with both spins which would hold as many carriers.", "The moments are held in their order, which a real crystal may have lost at 300 K. Another order, even of nearly the same energy, can halve or double a heavy mass.", "The calculated cell is nearly 4 copies of a smaller one. That folds the bands, so the next band can be the same one, brought from another wavevector.", "These masses can depend strongly on the U, and with the same U two codes differed by a quarter in one of our tests. Real carriers in such a crystal may hop as small polarons, which are left out.", "The remaining notes are on the crystal's structure and ground state.", "In our tests on five chlorides and bromides, the gap in r²SCAN with a U was up to 1.5 eV too narrow.", "r²SCAN+U+rVV10 can choose the wrong magnetic order, or give one to a crystal that really has none.", "With a U, an order of the d orbitals can distort a crystal far more than it really does."], "caution": "Some of these results are doubtful; see the notes after them.", "values": {"electron_mass_mₑ": 5.6, "electron_masses_by_direction_mₑ": {"along a": 4.2, "along b": 5.5, "along c": 8.4}, "electron_density_of_states_mass_mₑ": 3.8, "effective_density_of_conduction_states_at_300_K_per_cm3": 1.9e+20, "distance_to_the_next_conduction_band_of_its_spin_eV": 0.51, "distance_to_the_conduction_bottom_of_the_other_spin_eV": 0.37, "hole_mass_mₑ": 4.1, "hole_masses_by_direction_mₑ": {"along b": 2.3, "along a": 4.9, "along c": 9.9}, "hole_density_of_states_mass_mₑ": 4.5, "effective_density_of_valence_states_at_300_K_per_cm3": 2.4e+20, "distance_to_the_next_valence_band_of_its_spin_eV": 0.16, "distance_to_the_valence_top_of_the_other_spin_eV": 0.27}, "structure": {"cell": {"a": 9.721, "b": 9.973, "c": 9.934}, "sites": [["Rb", "8m", 0.25, 0.25, 0.2217], ["Ni", "2a", 0, 0, 0], ["Sb", "2c", 0.5, 0, 0.5], ["Cl", "4g", 0.2311, 0, 0], ["Cl", "4h", 0.2544, 0, 0.5], ["Cl", "4i", 0, 0.246, 0], ["Cl", "4j", 0, 0.2598, 0.5], ["Cl", "4k", 0, 0, 0.234], ["Cl", "4l", 0, 0.5, 0.2595]], "relaxed_in": "r²SCAN+U+rVV10 (U = 2.4 eV on Ni)", "starting_structure": "a guess, made by putting other elements into another crystal's structure, and relaxing or resizing it with learned potentials"}, "ground_state": {"method": "r²SCAN+U+rVV10", "program": "dft", "energy_above_hull_meV_per_atom": 13, "magnetic_order": "ferromagnetic", "kind_of_order_is_decided_in_this_method": false}, "notes_on_the_results": {"notes": ["The gap of these bands, 0.28 eV, is well under HSE06's, 1.20, but HSE06 can overstate the gaps of such compounds, so either may be the nearer.", "The real crystal may be a metal, without these band edges.", "The remaining notes are on the crystal's structure and ground state.", "The crystal's relaxation began in space group P4/mmm with 18 atoms in the primitive cell, and didn't keep that symmetry.", "The magnetic order is undecided, since the lowest states are too close to rank with confidence."], "on_the_method": {"known_error": "We have no test on magnets or on bands as narrow as its electrons' and holes', whose masses depend strongly on the functional and the U, and whose real carriers often hop as small polarons."}}, "run_times": {"this_property": ["r²SCAN+U+rVV10 single point with band energies, 6 runs (18 atoms, 108 k-points, spin-polarised): from 22 s (bands at 26 k-points) to 1.8 min (bands at 168 k-points) on 16 vCPUs (Intel Xeon), summing to 6.5 min.", "BoltzTraP2, band interpolation and Boltzmann transport (18 atoms, 7 bands, 412 irreducible k-points): 3 s on 4 vCPUs (AMD EPYC).", "Together these used 1.7 vCPU-hours."]}}